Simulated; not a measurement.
{"formula": "V6MoFe", "space_group": "P4/mmm", "property": "relaxed structure and formation energy", "method": {"name": "r²SCAN", "program": "dft", "known_error": "On magnetic metals in our tests, it missed measured formation enthalpies by 0.08 eV per atom and volumes by 2% on average. Its competing phases and elements may have used any of our builds. Put on one zero, their energies agreed within 0.13 meV per atom in nine of ten, but about one magnetic run in fifty ended in another state."}, "notes": ["A learned potential took the relaxation's first steps, and DFT finished it. No distortion of lower symmetry was looked for, except any that an order of spins or orbitals brings, so the crystal may be unstable against one.", "The hull is built from a list of measured and predicted phases of these elements, in the same method. Most of those were relaxed by a learned potential and then loosely by DFT, which in a few left the potential's cell as it was.", "In our tests the cohesive energies of 22 transition metals missed by 0.4 eV per atom on average, and a compound carries its elements' errors in proportion.", "The states at the Fermi level are averaged over about 0.1 eV.", "A label such as V1 counts that element's sites, in the structure's order.", "The formation energy is relative to bcc V, bcc Mo and ferromagnetic bcc Fe.", "Our list of phases has no other structure of this formula, so none was compared.", "r²SCAN puts the magnetic metals Cr, Fe and Co too low in energy beside many of their compounds, so one that has been made can seem unstable, most of all where that element is among its competing phases. In our tests, the formation energies of CoSb, Co₂P, Zr₂Co, HfCo₂, FeGe, FeSi and Cr₃Si lay about 0.1 to 0.2 eV per atom above measured ones, but those of Pt's alloys with Cr or Fe (CrPt₃, FePt, FePt₃ and Fe₃Pt) lay about as far below.", "r²SCAN can give a metal moments that are too large, or that the real one lacks, and can choose the wrong order."], "structure": {"cell": {"a": 4.203, "c": 5.987}, "sites": [["V", "1a", 0, 0, 0], ["V", "1d", 0.5, 0.5, 0.5], ["V", "4i", 0, 0.5, 0.2452], ["Mo", "1b", 0, 0, 0.5], ["Fe", "1c", 0.5, 0.5, 0]], "relaxed_in": "r²SCAN", "before_relaxation": {"source": "a calculated one from the Open Quantum Materials Database", "space_group": "P4/mmm", "cell": {"a": 4.185, "c": 5.958}, "sites": [["V", "1a", 0, 0, 0], ["V", "1d", 0.5, 0.5, 0.5], ["V", "4i", 0, 0.5, 0.2427], ["Mo", "1b", 0, 0, 0.5], ["Fe", "1c", 0.5, 0.5, 0]]}}, "values": {"formation_energy_eV_per_atom": -0.052, "energy_above_hull_meV_per_atom": 32, "cohesive_energy_eV_per_atom": 4.84, "band_gap_eV": 0.0, "states_at_fermi_level_per_eV_per_atom": 0.99, "unenhanced_sommerfeld_coefficient_mJ_per_K2_per_mol_of_atoms": 2.33, "density_g_per_cm3": 7.18, "volume_Å3_per_atom": 13.22, "magnetic_order": "antiferromagnetic", "kind_of_order_is_decided_in_this_method": true, "net_moment_μB_per_formula_unit": 0.0, "dimensions_of_bonding": 3, "is_polar": false, "nearest_neighbours_Å": {"V–Fe": 2.56, "V–V": 2.56, "V–Mo": 2.6}, "neighbours": {"V1": "8 V at 2.56 Å, 4 Fe at 2.97 Å and 2 Mo at 2.99 Å", "V2": "8 V at 2.60 Å, 4 Mo at 2.97 Å and 2 Fe at 2.99 Å", "V3": "10 V (4 at 2.56 to 2.60 and 6 at 2.94 to 3.05 Å), 2 Fe at 2.56 Å and 2 Mo at 2.60 Å", "Mo": "14 V (8 at 2.60, 4 at 2.97 and 2 at 2.99 Å)", "Fe": "14 V (8 at 2.56, 4 at 2.97 and 2 at 2.99 Å)"}, "lowest_mixture_of_other_formulas": [{"formula": "V3Fe", "space_group": "P4/mmm", "share_of_atoms": 0.5, "formation_energy_eV_per_atom": -0.085, "structure_is_by_analogy": true}, {"formula": "V3Mo2", "space_group": "R-3m", "share_of_atoms": 0.275, "formation_energy_eV_per_atom": -0.121, "structure_is_by_analogy": true}, {"formula": "V14Mo", "space_group": "P-1", "share_of_atoms": 0.225, "formation_energy_eV_per_atom": -0.04, "structure_is_from": "our own calculations"}], "energy_above_that_mixture_meV_per_atom": 32}, "run_times": {"relaxation_and_ground_state": ["The learned potential PET-OMat, first guess at the structure, which DFT may not use (8 atoms): 7 s on 4 vCPUs (Intel Xeon).", "r²SCAN single point, 2 runs (8 atoms, spin-polarised): 23 s (96 k-points) and 38 s (256 k-points, light settings) on 4 vCPUs.", "r²SCAN single point (16 atoms, 147 k-points, spin-polarised, light settings): 78 s on 16 vCPUs (Intel Xeon).", "r²SCAN relaxation, 6 runs: from 11 s (8 atoms, 864 k-points, 4 steps) to 30 s (16 atoms, 432 k-points, spin-polarised, 4 steps) on 16 vCPUs, summing to 1.7 min.", "r²SCAN relaxation (8 atoms, 392 k-points, 5 steps): 9 s on 4 vCPUs (AMD EPYC).", "r²SCAN single point, 40 runs: from 4 s (8 atoms, 294 k-points, light settings) to 31 s (8 atoms, 294 k-points, spin-polarised, light settings) on 4 vCPUs (AMD EPYC), summing to 11 min.", "r²SCAN single point, 7 runs (16 atoms, spin-polarised): from 8 s (144 k-points, light settings) to 55 s (432 k-points) on 16 vCPUs, summing to 3.4 min.", "r²SCAN single point with band energies (16 atoms, 432 k-points, bands at 121 k-points, spin-polarised): 27 s on 16 vCPUs (AMD EPYC).", "Together these used 2.7 vCPU-hours."]}}